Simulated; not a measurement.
{"formula": "Cr3C2", "space_group": "Pnma", "property": "relaxed structure and ground state", "method": {"name": "r²SCAN+D3", "program": "dft", "in_general": "The crystal is relaxed with density functional theory in a plane-wave PAW code, using r²SCAN+D3, with spin. That is r²SCAN, a meta-GGA functional, with the D3(BJ) correction for dispersion forces. DFT starts from a learned potential's guess (PET-MAD or PET-OMat) where that lies near the starting structure, and from the starting structure too where the guess goes far. A few collinear magnetic orders are tried wherever a moment survives, and the relaxation keeps the starting symmetry unless such an order lowers it. All this is at 0 K, for perfectly ordered crystals, without zero-point energy, spin–orbit coupling or a Hubbard U. D3 adds an attraction between pairs of atoms, whose strength goes by their elements and their numbers of neighbours. It is used with Becke–Johnson damping and without its three-body term. D4 has one, but its pair terms differ too, since they depend on charges and have other fitted numbers. In the binding between layers, chains or molecules, that difference outweighed the triples in about half of 38 crystals that we compared. For some elements the pairs' strength can change abruptly with the number of neighbours, which put steps of up to 75 meV per atom in the energies of their measured crystals as we scaled the cells. Such steps turned up with Cr, Mn, Fe, Co, Ni, Ge, Mo, Tc, Ru, Pd, In, Sn, W, Re, Tl and Pb, though seldom with some of them.", "caveats": ["In our tests, without D3, r²SCAN made most magnetic metals' net moments too large, a few by over half. A weak moment can be several times too large, and even a large one may not be real.", "r²SCAN puts the magnetic metals Cr, Fe and Co too low in energy beside many of their compounds, so one that has been made can seem unstable, most of all where that element is among its competing phases. In our tests, the formation energies of CoSb, Co₂P, Zr₂Co, HfCo₂, FeGe, FeSi and Cr₃Si lay about 0.1 to 0.2 eV per atom above measured ones, but those of Pt's alloys with Cr or Fe (CrPt₃, FePt, FePt₃ and Fe₃Pt) lay about as far below."]}, "notes": ["r²SCAN puts the magnetic metals Cr, Fe and Co too low in energy beside many of their compounds, so one that has been made can seem unstable, most of all where that element is among its competing phases. In our tests, the formation energies of CoSb, Co₂P, Zr₂Co, HfCo₂, FeGe, FeSi and Cr₃Si lay about 0.1 to 0.2 eV per atom above measured ones, but those of Pt's alloys with Cr or Fe (CrPt₃, FePt, FePt₃ and Fe₃Pt) lay about as far below.", "In our tests, without D3, r²SCAN made most magnetic metals' net moments too large, a few by over half. A weak moment can be several times too large, and even a large one may not be real.", "The dispersion term of r²SCAN+D3 can change abruptly with an atom's number of neighbours. As we scaled measured crystals' cells, this put steps of up to 53 meV per atom in the energies of some with Cr. We didn't check this crystal or its elements' references for such a step. One could make its cell and energy wrong."], "values": {"volume_Å3_per_atom": 8.79, "density_g_per_cm3": 6.8, "formation_energy_eV_per_atom": -0.031, "band_gap_eV": 0.0, "magnetic_order": "antiferromagnetic", "net_spin_moment_μB_per_formula_unit": 0.0, "largest_atomic_spin_moment_μB": 1.55}, "structure": {"cell": {"a": 5.513, "b": 2.786, "c": 11.445}, "sites": [["Cr", "4c", 0.0212, 0.25, 0.0972], ["Cr", "4c", 0.1827, 0.25, 0.7269], ["Cr", "4c", 0.3678, 0.25, 0.9305], ["C", "4c", 0.0967, 0.25, 0.2942], ["C", "4c", 0.2351, 0.25, 0.5463]], "relaxed_in": "r²SCAN+D3", "starting_structure": "a measured one from the Crystallography Open Database", "before_relaxation": {"space_group": "Pnma", "cell": {"a": 5.533, "b": 2.829, "c": 11.472}, "sites": [["Cr", "4c", 0.0163, 0.25, 0.0983], ["Cr", "4c", 0.1808, 0.25, 0.7265], ["Cr", "4c", 0.3691, 0.25, 0.9313], ["C", "4c", 0.0993, 0.25, 0.2939], ["C", "4c", 0.2404, 0.25, 0.5469]]}}, "measured": ["Measured at an unlisted temperature: a = 5.533 Å, b = 2.829 Å and c = 11.472 Å (Acta Chemica Scandinavica, 1969; COD 9009906). The relaxed volume is 2.1% smaller. In the measured cell, the relaxed fractional coordinates put every atom within 0.03 Å of its measured place."], "notes_on_the_results": {"notes": ["Relaxed Cr₃C₂: space group Pnma, 20 atoms in the primitive cell, 8.79 Å³ per atom, 6.80 g/cm³", "Neighbours: Cr1 has 5 C (2 at 2.02, 2 at 2.28 to 2.29 and 1 at 2.65 Å, the nearest two 87° apart) and 11 Cr at 2.58 to 2.79 Å. Cr2 has 5 C (2 at 2.00 and 3 at 2.09 Å) and 10 Cr at 2.50 to 2.81 Å. Cr3 has 5 C (2 at 2.00, 1 at 2.04 and 2 at 2.10 Å) and 9 Cr at 2.50 to 2.79 Å. C1 has 8 Cr (7 at 2.00 to 2.29 and 1 at 2.65 Å). C2 has 7 Cr at 2.00 to 2.28 Å.", "Formation energy: −0.031 eV per atom, from antiferromagnetic bcc Cr (space group Im-3m) and graphite (space group P6_3/mmc).", "Magnetism: antiferromagnetic, with no net moment. Spins are parallel out to 2.54 Å, and opposed in all of the Cr3–Cr3 pairs at 2.57 Å and in all of the Cr1–Cr3 pairs at 2.58 Å. The spins form alternating (010) layers, 1.4 Å apart. The moments within atomic spheres, whose radii are about 0.4 of each atom's shortest bond and so grow with it, are Cr1 ±1.55, Cr2 ±0.66, Cr3 ±0.79, C1 ±0.07, C2 ±0.07 μB.", "This is the lowest state found from 75 collinear starts. On one structure close to the final one, rougher runs with fewer k-points give the states these energies in meV per Cr, by the share of pairs that are opposed: this order (none of Cr2–Cr3 at 2.50 Å, none at 2.54 Å, all of Cr3–Cr3 at 2.57 Å and all of Cr1–Cr3 at 2.58 Å), −58; all of Cr2–Cr3 at 2.50 Å, none at 2.54 Å, half of Cr3–Cr3 at 2.57 Å and half of Cr1–Cr3 at 2.58 Å, −21; none of Cr2–Cr3 at 2.50 Å, none at 2.54 Å, none of Cr3–Cr3 at 2.57 Å and all of Cr1–Cr3 at 2.58 Å (0.3 to 1.0 μB on Cr), −15.1; parallel (0.1 μB on Cr), 0. With each relaxed and with the full k-points, this state lies 40 meV per Cr below the state without moments. The list leaves out further states, from −1.1 up.", "Band gap (r²SCAN+D3): none, so it is a metal. The density of states at the Fermi level, averaged over about 0.1 eV, is 0.47 per eV per atom."]}, "run_times": {"this_calculation": ["r²SCAN+D3 single point, 3 runs (20 atoms): from 17 s (200 k-points, light settings) to 4.2 min (48 k-points, spin-polarised) on 4 vCPUs, summing to 7.8 min.", "r²SCAN+D3 single point, 75 runs: from 12 s (20 atoms, 546 k-points) to 6.7 min (20 atoms, 200 k-points, spin-polarised, light settings) on 16 vCPUs, summing to 2.5 h.", "r²SCAN+D3 relaxation, 5 runs (20 atoms): from 34 s (252 k-points, 7 steps) to 30 min (200 k-points, spin-polarised, 14 steps) on 16 vCPUs, summing to 45 min.", "r²SCAN+D3 relaxation, with its SCF unconverged (20 atoms, 200 k-points, spin-polarised, 3 steps): 5.7 min on 16 vCPUs (AMD EPYC).", "r²SCAN+D3 single point with band energies (20 atoms, 546 k-points, bands at 236 k-points, spin-polarised): 3.7 min on 16 vCPUs (AMD EPYC).", "s-dftd3, D3 dispersion energies at several volumes (20 atoms): 1 s on 4 vCPUs (AMD EPYC).", "Together these used 56 vCPU-hours."]}}